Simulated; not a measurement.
{"formula": "Ba3Pd2Au3", "space_group": "Cmcm", "property": "optical response and colour of a metal", "method": {"name": "r²SCAN", "program": "dft", "known_error": "In our tests on 21 metals, its reflectance near 633 nm missed the measured one by 4 percentage points in the median, but by 19 to 28 in copper, TiN and AuAl₂, and in an earlier test by 38 in VN."}, "notes": ["The spectrum is that of independent particles, without local fields or spin–orbit coupling. The free electrons' damping isn't calculated, but taken as 0.1 eV. The transitions between bands are smeared by 0.1 eV, and their lifetimes, which would smooth peaks and dips, are left out.", "A reflectance is a flat surface's at normal incidence, and the colour is that of its mirror reflection in daylight. They and ε are means over polarisations. The film is free-standing and has that mean ε, and the sunlight is AM1.5G. The sphere is far smaller than the wavelength, and a value for a range is a mean over photon energy.", "r²SCAN puts the filled d bands of Au too high, so any transitions from them begin too low, in a true metal by some tenths of an eV.", "The lowest plasmon is taken as the first energy at which ε₁ rises through zero with an ε₂ under 2, or under 5 if that zero is sharp. The strongest peak of energy loss can lie far higher. Over 8 eV ε₁ often grazes zero, so the plasmon can be many eV wide, and another zero could have counted. Its energy hasn't been tested against measurement."], "structure": {"cell": {"a": 4.603, "b": 11.788, "c": 17.104}, "sites": [["Ba", "4c", 0, 0.0956, 0.25], ["Ba", "8f", 0, 0.3709, 0.0877], ["Pd", "8f", 0, 0.3311, 0.6201], ["Au", "4c", 0, 0.8086, 0.25], ["Au", "8f", 0, 0.0854, 0.056]], "relaxed_in": "r²SCAN", "starting_structure": "a calculated one from the Alexandria database"}, "values": {"unscreened_plasma_energy_of_free_electrons_eV": 2.45, "least_unscreened_plasma_energy_over_polarisations_eV": 1.94, "polarisation_of_plasmon_and_onset": "along c", "lowest_plasmon_eV": 8.08, "interband_onset_eV": null, "reflectance_percent": {"450 nm": 38, "550 nm": 37, "633 nm": 43, "650 nm": 43}, "permittivity_at_633_nm": {"ε1": 0.22, "ε2": 10}, "interband_ε2": {"0.5 eV": 46, "0.75 eV": 29, "1 eV": 18, "1.25 eV": 14, "1.5 eV": 13, "2 eV": 9.7, "3 eV": 7.9, "5 eV": 4.3}, "colour_CIELAB": {"L*": 68, "a*": 2, "b*": 0, "C*": 2}, "sunlight_absorbed_by_an_opaque_piece_percent": 54, "daylight_through_a_10_nm_film_percent": 43, "width_of_hyperbolic_range_eV": 0.0, "absorption_of_a_small_sphere_in_water_um2_per_um3": {"400 to 700 nm": 23, "700 to 1350 nm": 9.3}, "mean_interband_ε2_from_800_to_2500_nm": 22}, "ground_state": {"method": "r²SCAN", "program": "dft", "energy_above_hull_meV_per_atom": 17, "magnetic_order": "none"}, "notes_on_the_results": {"notes": ["The free electrons' plasma energy is 2.45 eV (2.6 along a, 1.9 along b and 2.7 along c). The plasmon is given for light polarised along c, where the crystal conducts best. That polarisation's ε₁ first rises through zero at 1.57 eV, but with an ε₂ of 9.4 that is too damped to count as a plasmon. The lowest zero that is sharp, or has little loss, is the plasmon at 8.08 eV. By axis, the lowest plasmons are: 7.98 eV (a zero at 0.45 eV is too damped) along a, 7.99 eV (a zero at 0.29 eV is too damped) along b and none under 8 eV (a zero at 1.57 eV is too damped) along c.", "For light polarised along c, the ε₂ of the transitions between bands is already over 1 at 0.3 eV, the lowest energy that is looked at, so no onset is given. A clear window, in which it stays under 1 just above the plasmon, is looked for only where the plasmon lies under 5 eV.", "At 633 nm, by axis, ε is −2.2 + 11i along a, 0.68 + 10i along b and 2.2 + 9.7i along c. Depending on the polarisation, it reflects 48% along a, 41% along b and 38% along c, a contrast of 11 points by the unrounded values.", "The absorption of a small sphere of it in water has no strong, clear peak between 0.5 and 5 eV, but rises to 74 μm² per μm³ by 5 eV. The sphere's plasmon needs ε₁ near −3.5 and a small ε₂.", "From 0.94 eV to 2.15 eV, ε₁ is negative for one polarisation and positive for another, and that is the widest of several such stretches. But to count as hyperbolic it has to be larger in size than ε₂ in both, and no such range is 0.05 eV wide. Within that stretch it comes nearest at 1.17 eV, where ε is −3.1 + 19i along a, 4.6 + 12i along b and −4.4 + 12i along c."]}, "run_times": {"this_property": ["r²SCAN single point with independent-particle optics (16 atoms, 180 k-points, 300 bands, k·p interpolation between the k-points): 2.2 min on 16 vCPUs (AMD EPYC)."]}}